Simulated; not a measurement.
{"formula": "Cu2SiP2", "space_group": "I-42d", "property": "band gap", "method": {"name": "HSE06, without phonons or spin–orbit coupling", "program": "dft", "known_error": "In our tests HSE06 closed several narrow gaps, of up to 0.3 eV, and an optical one of 0.75 eV. A zero can also be false where the real crystal has a lower symmetry."}, "structure": {"cell": {"a": 6.304, "c": 7.877}, "sites": [["Cu", "8d", 0.4403, 0.25, 0.125], ["Si", "4a", 0, 0, 0], ["P", "8d", 0.8022, 0.25, 0.125]], "relaxed_in": "r²SCAN", "starting_structure": "a guess, made by putting other elements into another crystal's structure, and relaxing or resizing it with learned potentials"}, "values": {"band_gap_eV": 0.0}, "ground_state": {"method": "r²SCAN", "program": "dft", "energy_above_hull_meV_per_atom": 64, "band_gap_eV": 0.0, "magnetic_order": "none"}, "notes_on_the_results": {"notes": ["The valence and conduction bands overlap, by at least 0.04 eV."]}, "run_times": {"this_property": ["HSE06 single point with band energies (10 atoms, 5×5×5 k-mesh, bands at 7 k-points): 45 s on 16 vCPUs (Intel Xeon)."]}}